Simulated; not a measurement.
{"formula": "Zr5SbP2", "space_group": "I4/mcm", "property": "Mössbauer parameters", "of": {"nucleus": "121Sb"}, "method": {"name": "r²SCAN", "program": "dft", "known_error": "In our tests its isomer shifts missed 16 measured ones by 0.5 mm/s on average, and its quadrupole couplings missed 83 measured ones of various elements, three of them Sb's, by 10% in the median."}, "notes": ["The parameters are for atoms at rest. Velocities are for the γ ray of 37.13 keV. The coupling is eQVzz, for the ground level's tabulated quadrupole moment Q of −543 mb (Stone, IAEA, INDC(NDS)-0833, 2021).", "The isomer shift is against InSb, from the density at the nucleus by a straight line that is fitted to the measured shifts of 16 sites. In our tests that line put InSb itself at +0.47 mm/s, and not at zero. How well it ranks similar crystals hasn't been tested.", "Spin–orbit coupling is left out, which can move the gradients at and beside Sb. In our tests it moved some heavy elements' by next to nothing, and Bi's in Bi₂Se₃ by over half."], "structure": {"cell": {"a": 7.031, "c": 12.626}, "sites": [["Zr", "4c", 0, 0, 0], ["Zr", "16l", 0.1576, 0.6576, 0.1394], ["Sb", "4a", 0, 0, 0.25], ["P", "8h", 0.3574, 0.8574, 0]], "relaxed_in": "r²SCAN", "starting_structure": "a guess, made by putting other elements into another crystal's structure, and relaxing or resizing it with learned potentials"}, "values": {"sites": {"Sb": {"isomer_shift_mm_per_s": 2.48, "quadrupole_coupling_mm_per_s": -2.77, "Vzz_1e21_V_per_m2": 6.31, "asymmetry": 0, "Vzz_axis": "along c (towards a neighbouring Zr)"}}}, "ground_state": {"method": "r²SCAN", "program": "dft", "energy_above_hull_meV_per_atom": 0, "magnetic_order": "none"}, "notes_on_the_results": {"notes": ["By Löwdin's projections, Sb's valence shell holds 1.44 s and 3.74 p electrons, of which the p orbital along the axis of Vzz holds 1.22 electrons, and the two across it 1.26 each on average. These counts move charge from anions to cations, so they compare only between sites with like neighbours, and to about 0.03 electron. In our tests an imbalance of under 0.2 electron followed the gradient poorly. In a few test crystals an s electron was worth about −19 mm/s of shift, and a p electron +1."]}, "run_times": {"this_property": ["r²SCAN single point with electric field gradients (16 atoms, 600 k-points): 11 s on 16 vCPUs (AMD EPYC).", "r²SCAN single point with electric field gradients (16 atoms, 288 k-points): 25 s on 4 vCPUs (AMD EPYC).", "r²SCAN single point (16 atoms, 288 k-points): 37 s on 4 vCPUs (AMD EPYC).", "Together these used 7.1 vCPU-minutes."]}}